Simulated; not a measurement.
{"formula": "Ta5Ge3", "space_group": "I4/mcm", "property": "phonon spectrum", "method": {"name": "harmonic phonons by finite displacements in r²SCAN", "program": "The DFT code for the forces and phonopy 4.13 for the interpolation, with our own scripts for the force constants and sums", "known_error": "In our tests on crystals that r²SCAN makes metals without moments, the entropy at 298 K was typically 2% from the measured one and at worst 13% too low (13 crystals), the highest optical frequency at Γ, without any longitudinal shift, typically 4% and at worst 14% (14), and the zone's boundary wasn't tested."}, "notes": ["The force constants are from frozen waves at 4 distinct wavevectors, on a superlattice that is at least 13 Å across.", "The electrons are smeared by 0.15 eV, which weakens any anomaly that comes from the Fermi surface.", "The sums over the modes are given whether or not the crystal survives to each temperature, and leave out anharmonicity, thermal expansion and the electrons' part.", "The k-points can move a metal's low modes far: in our tests a denser mesh raised one by half in one metal, and made a large imaginary one real in another.", "An instability that the Fermi surface causes between the calculated wavevectors could be missed, as could a weak one to a uniform strain.", "The Debye temperature is that of a Debye spectrum with the same mean frequency, and can lie far from the usual one, which rests on the sound waves.", "The dispersion's lines are in the reciprocal axes of the conventional cell, and run from Γ up to the wave that doubles the primitive cell. A point with * is interpolated, which is least sure for the lowest branches, and can make a real mode imaginary.", "Wavevectors q are in the reciprocal axes of the conventional cell.", "The values leave out spin–orbit coupling."], "values": {"has_imaginary_modes": false, "highest_frequency_cm-1": 301, "optical_frequencies_at_gamma_cm-1": [92, 92, 95, 95, 99, 103, 103, 106, 106, 107, 114, 114, 121, 122, 125, 127, 133, 134, 140, 156, 158, 158, 158, 159, 159, 169, 169, 180, 197, 225, 225, 237, 237, 238, 238, 239, 239, 250, 253, 254, 268, 279, 289, 301, 301], "frequencies_at_zone_boundary_cm-1": {"q = (0, 0, 1)": [70, 70, 72, 72, 80, 80, 93, 104, 104, 107, 108, 109, 110, 116, 120, 121, 124, 124, 130, 131, 141, 141, 141, 143, 148, 152, 163, 163, 172, 172, 184, 202, 224, 224, 237, 237, 240, 240, 242, 242, 244, 248, 253, 265, 281, 288, 300, 300], "q = (1/2, 0, 1/2)": [71, 71, 79, 79, 92, 92, 99, 99, 104, 104, 108, 108, 110, 110, 116, 116, 124, 124, 131, 131, 137, 137, 141, 141, 154, 154, 159, 159, 166, 166, 190, 190, 225, 225, 228, 228, 238, 238, 239, 239, 250, 250, 273, 273, 287, 287, 295, 295], "q = (1/2, 1/2, 0)": [79, 81, 81, 84, 90, 92, 93, 96, 104, 108, 109, 110, 112, 115, 119, 123, 124, 128, 128, 131, 133, 138, 139, 139, 140, 149, 154, 172, 182, 184, 190, 194, 219, 221, 227, 232, 233, 237, 240, 240, 248, 251, 270, 271, 291, 292, 292, 293]}, "dispersion_cm-1": {"(ζ, 0, 0)": {"ζ = 0": [0, 0, 0, 92, 92, 95, 95, 99, 103, 103, 105, 106, 107, 114, 114, 121, 122, 125, 127, 133, 134, 140, 156, 158, 158, 158, 159, 159, 169, 169, 180, 197, 225, 225, 237, 237, 238, 238, 239, 239, 250, 253, 254, 268, 279, 289, 301, 301], "ζ = 1/2*": [64, 70, 85, 86, 94, 94, 95, 97, 97, 103, 107, 110, 112, 112, 115, 118, 123, 126, 127, 128, 131, 138, 145, 149, 152, 156, 156, 158, 165, 168, 189, 192, 226, 226, 227, 228, 237, 238, 239, 240, 249, 251, 273, 273, 287, 287, 295, 295], "ζ = 1": [70, 70, 72, 72, 80, 80, 93, 104, 104, 107, 108, 109, 110, 116, 120, 121, 124, 124, 130, 131, 141, 141, 141, 143, 148, 152, 163, 163, 172, 172, 184, 202, 224, 224, 237, 237, 240, 240, 242, 242, 244, 248, 253, 265, 281, 288, 300, 300]}, "(ζ, ζ, 0)": {"ζ = 0": [0, 0, 0, 92, 92, 95, 95, 99, 103, 103, 105, 106, 107, 114, 114, 121, 122, 125, 127, 133, 134, 140, 156, 158, 158, 158, 159, 159, 169, 169, 180, 197, 225, 225, 237, 237, 238, 238, 239, 239, 250, 253, 254, 268, 279, 289, 301, 301], "ζ = 1/4*": [51, 55, 85, 86, 91, 95, 96, 98, 102, 103, 105, 109, 110, 114, 117, 122, 124, 125, 126, 127, 131, 134, 144, 148, 150, 153, 153, 166, 172, 176, 184, 197, 224, 226, 228, 231, 236, 238, 239, 239, 250, 252, 265, 280, 282, 286, 297, 297], "ζ = 1/2": [79, 81, 81, 84, 90, 92, 93, 96, 104, 108, 109, 110, 112, 115, 119, 123, 124, 128, 128, 131, 133, 138, 139, 139, 140, 149, 154, 172, 182, 184, 190, 194, 219, 221, 227, 232, 233, 237, 240, 240, 248, 251, 270, 271, 291, 292, 292, 293]}, "(0, 0, ζ)": {"ζ = 0": [0, 0, 0, 92, 92, 95, 95, 99, 103, 103, 105, 106, 107, 114, 114, 121, 122, 125, 127, 133, 134, 140, 156, 158, 158, 158, 159, 159, 169, 169, 180, 197, 225, 225, 237, 237, 238, 238, 239, 239, 250, 253, 254, 268, 279, 289, 301, 301], "ζ = 1/2*": [39, 39, 68, 81, 81, 97, 97, 98, 101, 101, 104, 109, 110, 115, 117, 117, 118, 120, 133, 136, 139, 142, 150, 150, 154, 154, 162, 162, 170, 170, 182, 199, 225, 225, 237, 237, 239, 239, 241, 241, 249, 249, 253, 267, 280, 289, 300, 300], "ζ = 1": [70, 70, 72, 72, 80, 80, 93, 104, 104, 107, 108, 109, 110, 116, 120, 121, 124, 124, 130, 131, 141, 141, 141, 143, 148, 152, 163, 163, 172, 172, 184, 202, 224, 224, 237, 237, 240, 240, 242, 242, 244, 248, 253, 265, 281, 288, 300, 300]}}, "density_of_states": {"bin_width_cm-1": 20, "percent_of_modes": [0, 0, 1, 4, 12, 15, 13, 10, 6, 4, 0, 15, 6, 4, 8, 0]}, "mean_frequency_cm-1": 167, "mean_frequency_by_element_cm-1": {"Ta": 134, "Ge": 223}, "debye_temperature_of_the_mean_frequency_K": 321, "widest_gap_cm-1": 17, "branch_groups": [{"branches": 32, "range_cm-1": [0, 202], "kinetic_energy_percent": {"Ta": 85, "Ge": 15}}, {"branches": 16, "range_cm-1": [219, 301], "kinetic_energy_percent": {"Ge": 83, "Ta": 17}}], "zero_point_energy_meV_per_atom": 31.1, "vibrational_free_energy_meV_per_atom": {"50 K": 31, "100 K": 27, "200 K": 9, "298 K": -21, "600 K": -154, "1000 K": -390}, "vibrational_entropy_J_per_K_mol_atoms": {"50 K": 3.0, "100 K": 10.9, "200 K": 24.2, "298 K": 33.3, "600 K": 50.1, "1000 K": 62.8}, "isochoric_heat_capacity_J_per_K_mol_atoms": {"50 K": 7.0, "100 K": 15.8, "200 K": 21.8, "298 K": 23.4, "600 K": 24.6, "1000 K": 24.8}, "isochoric_specific_heat_at_298_K_J_per_g_K": 0.167, "mean_on_site_force_constant_N_per_m": {"Ta": 216, "Ge": 229}, "rms_displacement_along_one_axis_at_298_K_Å": {"Ta": 0.058, "Ge": 0.059}, "rms_displacement_along_one_axis_at_0_K_Å": {"Ta": 0.028, "Ge": 0.034}, "rms_displacement_by_axis_at_298_K_Å": {"Ta": {"c": 0.06, "perpendicular to c": 0.057}, "Ge": {"c": 0.065, "perpendicular to c": 0.056}}}, "structure": {"cell": {"a": 6.627, "c": 12.023}, "sites": [["Ta", "4c", 0, 0, 0], ["Ta", "16l", 0.1608, 0.6608, 0.1539], ["Ge", "4a", 0, 0, 0.25], ["Ge", "8h", 0.364, 0.864, 0]], "relaxed_in": "r²SCAN", "starting_structure": "a calculated one from the Materials Project"}, "ground_state": {"method": "r²SCAN", "program": "dft", "energy_above_hull_meV_per_atom": 0, "magnetic_order": "none"}, "notes_on_the_results": {"notes": ["The zone's boundary is listed only where a wave doubles the cell. The softest mode there has 81% of its kinetic energy on Ta and 19% on Ge. Ge moves furthest."]}, "run_times": {"this_property": ["r²SCAN single point, 36 runs: from 17 s (16 atoms, 8×8×8 k-mesh) to 3.2 min (32 atoms, 256 k-points) on 16 vCPUs (AMD EPYC), summing to 74 min.", "phonopy, phonon spectrum and thermal properties from given force constants (16 atoms): 1 s on 4 vCPUs (AMD EPYC).", "phonopy, phonon density of states from given force constants (16 atoms): 1 s on 4 vCPUs (AMD EPYC).", "phonopy, phonon dispersion from given force constants (16 atoms): 2 s on 4 vCPUs (AMD EPYC).", "Together these used 20 vCPU-hours."]}}